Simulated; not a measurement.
{"formula": "La4Bi2O9", "space_group": "P1", "property": "point defect", "of": {"defect": "Dy on La's site", "site": ["La", "1a", 0, 0, 0]}, "method": {"name": "HSE06 supercell at one k-point, with the atoms held where r²SCAN left them after a search in PBEsol, and corrected for its size, with the 4f electrons of Dy held in the core, as many as Dy³⁺ has", "program": "VASP 6.6.1, with our DFT code for the band gap and the permittivities, and pydefect 0.10.1 for the correction", "known_error": "This sort of defect wasn't checked systematically, but donors' levels deeper than 0.1 eV were 0.3 eV from measured ones on average, and anion vacancies' 0.5 eV; any level at which the 4f shell of Dy gains or loses an electron is missing, and so is any charge that needs one."}, "notes": ["An electron that might trap itself beside it wasn't sought. Only the nearest neighbours are listed, so longer bonds may be left out.", "In such a compound of Bi, HSE06's gap may be too wide as well as too narrow, and the levels' depths err with it.", "The remaining notes are on the crystal's structure and ground state.", "With spin–orbit coupling a gap in r²SCAN is usually too narrow, so it needn't be nearer the real one than the gap without."], "caution": "Some of these results are doubtful; see the notes after them.", "values": {"host_band_gap_eV": 3.61, "stable_charges": null, "transition_levels": [{"charges": "+1/0", "above_valence_band_eV": null, "below_conduction_band_eV": null}, {"charges": "0/-2", "above_valence_band_eV": null, "below_conduction_band_eV": null}]}, "structure": {"cell": {"a": 5.815, "b": 5.842, "c": 9.325, "alpha": 108.78, "beta": 93.94, "gamma": 92.45}, "sites": [["La", "1a", 0, 0, 0], ["La", "1a", 0.0092, 0.3597, 0.723], ["La", "1a", 0.0465, 0.6783, 0.3611], ["La", "1a", 0.5638, 0.4941, 0.0176], ["Bi", "1a", 0.4609, 0.8434, 0.7441], ["Bi", "1a", 0.6219, 0.0811, 0.3179], ["O", "1a", 0.1668, 0.598, 0.5796], ["O", "1a", 0.2702, 0.1703, 0.8591], ["O", "1a", 0.2928, 0.7077, 0.9003], ["O", "1a", 0.3832, 0.7468, 0.2599], ["O", "1a", 0.7608, 0.6578, 0.844], ["O", "1a", 0.7666, 0.1747, 0.8648], ["O", "1a", 0.8241, 0.8332, 0.1748], ["O", "1a", 0.837, 0.3302, 0.2028], ["O", "1a", 0.8519, 0.0498, 0.4926]], "relaxed_in": "r²SCAN", "starting_structure": "a calculated one from the Materials Project"}, "ground_state": {"method": "r²SCAN", "program": "our DFT code", "energy_above_hull_meV_per_atom": 96, "magnetic_order": "none"}, "notes_on_the_results": {"notes": ["Charges from +2 to −2 were calculated, in a supercell of 60 atoms whose images lie 10.6 Å apart. There, at one mean-value k-point, away from Γ, VASP relaxed 21 defect structures with PBEsol, and then, with r²SCAN, the best at each charge that the defect held. A relaxation stops, often at its first step in the second functional, once it is predicted to gain under 4 meV more in the first or 8 meV in the second, and that gain is counted. One that runs out of steps may have up to 50 meV left. The size correction (after Kumagai and Oba) uses a static permittivity of 11 to 25 by axis. Of three sites it is on the one that is lowest at a charge of 0, by 0.18 and 0.22 eV in PBEsol. Its other charges were started only there, and on another site its levels may differ. Of the four sites that La has, only three were calculated.", "VASP then ran HSE06 on five of the defect's structures and on the perfect cell, with the atoms held. Those are the states that were stable in r²SCAN or might become so, and the hybrid hasn't tested any other charge. The valence-band top is the perfect cell's highest level, moved by r²SCAN's step from its k-point to the true top, and the gap of 3.6 eV is HSE06's by our DFT code. These values leave out spin–orbit coupling, which narrows the ground state's gap by 0.13 eV.", "The study in r²SCAN has these doubts. At a charge of −2, but for the move of the conduction-band bottom to HSE06's, electrons are bound hardly more deeply than in the perfect crystal, if at all, and may lie on the host. So that charge isn't counted. A hole traps itself beside it by 0.83 eV, and in the perfect crystal by 0.76 eV, so the defect hardly binds it, and the energy and levels at a charge of +1 aren't counted. Whether a charge more negative than 0 is stable isn't known, since that turns on an energy that this method can't give. The hybrid ran only on its structures, so a level beside a charge of +1 and −2 isn't settled here either.", "As the Fermi level rises through the gap, the defect's charge seems to go from +1 to 0, then −2. (+1/0) isn't settled, and came out 0.58 eV above the valence-band top and 3.03 eV below the conduction-band bottom. (0/−2) isn't settled, and came out 2.87 eV above the valence-band top and 0.74 eV below the conduction-band bottom. It takes more than one electron at once (negative U), and there the charge −1 lies 0.46 eV higher.", "Counting from the valence-band top, the study from r²SCAN's energies, in the same gap, has (+1/0) at 0.83 eV; (0/−2) at 2.75 eV. That study's energy at a charge of +1 isn't plain r²SCAN's, whose self-interaction tends to spread a carrier. The trapped hole's energy is taken from its orbital, as calculated in the same structure without that carrier. Not all of that study's levels are settled.", "At a charge of 0, it has 6 O at 2.17 to 2.37 Å, where La had 6 O at 2.28 to 2.50 Å. At a charge of +1, with one unpaired electron and 60% of the atoms' spin on two O, it has 6 O at 2.17 to 2.38 Å, where La had 6 O at 2.28 to 2.50 Å. At a charge of −2, it has 6 O at 2.20 to 2.38 Å, where La had 6 O at 2.28 to 2.50 Å, and one O atom has moved 2.1 Å off its site.", "With self-interaction taken out, the study in r²SCAN traps a hole 0.83 eV from the valence-band top, at a charge of +1. Methods can differ by half an eV or more on such a carrier, even on one structure.", "At a charge of −2 at least one starting structure didn't settle, or rearranged the whole cell, and is left out. The 4f electrons of Dy are held in the core, so any band edge, level or trapping that they would bring is left out. Much of the conduction-band bottom lies on La, whose 4f levels r²SCAN misplaces, so the defect's levels are less sure than usual.", "The remaining notes are on the crystal's structure and ground state.", "The crystal's relaxation moved far from the starting structure.", "Without spin–orbit coupling, a wide gap in r²SCAN of an oxide of Bi is typically within about 10% of the measured edge of absorption."]}, "run_times": {"this_property": ["Our DFT code, r²SCAN single point (15 atoms, 36 k-points): 20 s on 4 vCPUs (Intel Xeon 6975P-C).", "Our DFT code, HSE06 single point with band energies (15 atoms, 36 k-points, bands at 3 k-points): 2.9 min on 16 vCPUs (AMD EPYC).", "Our DFT code, r²SCAN single point with band energies (15 atoms, 75 k-points, bands at 4 k-points): 68 s on 4 vCPUs (Intel Xeon Platinum 8124M).", "Our DFT code, r²SCAN DFPT Γ-point phonons, permittivity and Born charges with their ground state (15 atoms, 36 k-points, further k-points of its own for the field's response): 65 s on 16 vCPUs (AMD EPYC).", "pydefect, finite-size charge corrections, 28 runs: 2 to 5 s each on 4 vCPUs (AMD EPYC), summing to 71 s.", "Its runs, timed or not, include those on the perfect crystal, and the semilocal search for the defect's structures."]}}